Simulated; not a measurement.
{"formula": "Ag2MgGaF7", "space_group": "Imma", "property": "surface energy and band edges", "of": {"face": "(0 1 1)", "terminations": ["half a plane of F, with F at 0.39 Å beneath it as cut", "half a plane of F, with F at 1.32 Å beneath it as cut"]}, "method": {"name": "r²SCAN on a slab", "program": "dft"}, "notes": ["The cut leaves half of one plane on each side, and a face that ends in a whole plane can have very different values.", "The slab's two sides differ, so its energy and stress are their means, and any pair of numbers is in the order of the terminations.", "The slab is bare and stoichiometric. A learned potential (PET-OMat) chose its cut.", "The remaining notes are on the crystal's structure and ground state.", "r²SCAN puts Cu's and Ag's filled d levels too high, so such a compound's gap is typically 1 to 2 eV too narrow, and can close."], "caution": "Some of these results are doubtful; see the notes after them.", "values": {"mean_surface_energy_J_per_m2": null, "ionisation_energy_eV": null, "electron_affinity_eV": null}, "structure": {"cell": {"a": 7.255, "b": 10.188, "c": 7.671}, "sites": [["Ag", "4a", 0, 0, 0], ["Ag", "4c", 0.25, 0.25, 0.25], ["Mg", "4d", 0.25, 0.25, 0.75], ["Ga", "4b", 0, 0, 0.5], ["F", "4e", 0, 0.25, 0.8454], ["F", "8h", 0, 0.0919, 0.2831], ["F", "16j", 0.1882, 0.1141, 0.5744]], "relaxed_in": "r²SCAN", "starting_structure": "a calculated one from the Materials Cloud three-dimensional crystals database, as copied in the data set Massive Atomic Diversity", "slab": {"atoms": 132, "thickness_A": 18.4, "surface_cell": {"a": 7.34, "b": 12.61, "gamma": 89.3}}}, "ground_state": {"method": "r²SCAN", "program": "dft", "energy_above_hull_meV_per_atom": 0, "magnetic_order": "none"}, "notes_on_the_results": {"notes": ["As cut, the slab has an electric field inside, from a polar cut or from charge that passes between its sides, and it wasn't relaxed. Another termination of this face needn't have one. Such a field tilts a slab's levels, and makes its energy depend on its thickness. So its figures are unreliable, and none is given as a value.", "The cut breaks 7.6 Ag–F (2.36 to 2.61 Å), 3.2 Ga–F (1.88 to 1.91 Å) and 2.2 Mg–F (1.98 Å) bonds per nm², besides 8.6 Ag–F (2.81 to 2.88 Å) contacts, for the two new faces together."], "on_the_method": {"known_error": "None applies, since it gives no value."}}, "run_times": {"this_property": ["The learned potential PET-OMat, first guess at the structure, which DFT may not use (22 atoms): 13 s on 4 vCPUs (AMD EPYC).", "The learned potential PET-OMat, screening and relaxations of candidate slabs, 4 runs (at most 128 atoms): from 2.4 min (1 face) to 13 min (13 faces) on 16 vCPUs (AMD EPYC), summing to 23 min.", "r²SCAN single point, 20 runs: from 11 s (44 atoms, 24 k-points) to 10 min (132 atoms, 40 k-points, cell with vacuum) on 16 vCPUs (AMD EPYC), summing to 47 min.", "r²SCAN single point, 2 runs (22 atoms): 15 s (45 k-points) and 34 s (90 k-points) on 4 vCPUs (AMD EPYC).", "r²SCAN relaxation in a fixed cell, 4 runs (cell with vacuum): from 75 s (88 atoms, 6 k-points, 8 steps) to 3.5 min (132 atoms, 6 k-points, 8 steps) on 16 vCPUs (AMD EPYC), summing to 8.8 min.", "r²SCAN single point with band energies, 2 runs (cell with vacuum): 3.8 min (132 atoms, 6 k-points, bands at 17 k-points) and 7.9 min (176 atoms, 9 k-points, bands at 15 k-points) on 16 vCPUs (AMD EPYC).", "r²SCAN single point with band energies, 2 runs (22 atoms, bands at 1 k-point): 11 s (3×3×3 k-mesh) and 13 s (45 k-points) on 4 vCPUs (AMD EPYC).", "HSE06 single point with band energies (22 atoms, 45 k-points, bands at 1 k-point): 37 s on 16 vCPUs (AMD EPYC).", "HSE06 single point, 2 runs (2 k-points, cell with vacuum): 2.1 min (88 atoms) and 2.2 min (110 atoms) on 16 vCPUs (AMD EPYC).", "Together these used 26 vCPU-hours.", "These runs were for 6 cuts of its faces together."]}}